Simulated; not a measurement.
{"formula": "Ba2Al2Bi3", "space_group": "C2/m", "property": "electric field gradients and quadrupole couplings", "method": {"name": "r²SCAN+rVV10", "program": "dft", "known_error": "In our tests on 74 crystals, 83 quadrupole couplings of various elements lay typically 10% from the measured ones, and within 25% four times in five, though small ones can be far off."}, "notes": ["The gradients are for atoms at rest. Vzz is the tensor's principal value of largest size. A coupling is the size of eQVzz/h, for the isotope's tabulated quadrupole moment Q (Stone, IAEA, INDC(NDS)-0833, 2021, and for Bi arXiv:2503.19488). A site's number counts its element's sites in the structure's order. The gradients are calculated with harder PAW data than usual, which can change the gradients at elements other than Bi by about a tenth.", "Spin–orbit coupling is left out, which can move the gradients at and beside Bi. In our tests it moved some heavy elements' by next to nothing, and Bi's in Bi₂Se₃ by over half."], "structure": {"cell": {"a": 17.49, "b": 4.709, "c": 15.136, "beta": 128.29}, "sites": [["Ba", "4i", 0.1059, 0, 0.3506], ["Ba", "4i", 0.1368, 0, 0.0403], ["Al", "4i", 0.2394, 0, 0.6978], ["Al", "4i", 0.4293, 0, 0.3324], ["Bi", "4i", 0.1543, 0, 0.8078], ["Bi", "4i", 0.3509, 0, 0.4457], ["Bi", "4i", 0.4374, 0, 0.8446]], "relaxed_in": "r²SCAN+rVV10", "starting_structure": "a guess, made by putting other elements into a known structure and scaling its cell"}, "values": {"sites": {"Ba1": {"Vzz_1e21_V_per_m2": 3.07, "asymmetry": 0.46, "isotope": "137Ba", "quadrupole_coupling_size_MHz": 17.5, "highest_NQR_line_MHz": 9.07}, "Ba2": {"Vzz_1e21_V_per_m2": 0.51, "asymmetry": 0.37, "isotope": "137Ba", "quadrupole_coupling_size_MHz": 2.92, "highest_NQR_line_MHz": 1.49}, "Al1": {"Vzz_1e21_V_per_m2": -0.97, "asymmetry": 0.16, "isotope": "27Al", "quadrupole_coupling_size_MHz": 3.43, "highest_NQR_line_MHz": 1.02}, "Al2": {"Vzz_1e21_V_per_m2": -0.47, "asymmetry": 0.65, "isotope": "27Al", "quadrupole_coupling_size_MHz": 1.66, "highest_NQR_line_MHz": 0.466}, "Bi1": {"Vzz_1e21_V_per_m2": 21.1, "asymmetry": 0.73, "Vzz_axis": "along b", "isotope": "209Bi", "quadrupole_coupling_size_MHz": 216, "highest_NQR_line_MHz": 34.3}, "Bi2": {"Vzz_1e21_V_per_m2": -34.1, "asymmetry": 0.5, "Vzz_axis": "towards a neighbouring Al", "isotope": "209Bi", "quadrupole_coupling_size_MHz": 348, "highest_NQR_line_MHz": 56.7}, "Bi3": {"Vzz_1e21_V_per_m2": 49.6, "asymmetry": 0.42, "Vzz_axis": "towards a neighbouring Al", "isotope": "209Bi", "quadrupole_coupling_size_MHz": 506, "highest_NQR_line_MHz": 83.2}}}, "ground_state": {"method": "r²SCAN+rVV10", "program": "dft", "energy_above_hull_meV_per_atom": 89, "magnetic_order": "none"}, "notes_on_the_results": {"notes": ["By Löwdin's projections, Bi1's p orbital along the axis of Vzz holds 1.13 electrons, and the two across it 1.24 each on average; Bi2's p orbital along the axis of Vzz holds 1.25 electrons, and the two across it 1.14 each on average; Bi3's p orbital along the axis of Vzz holds 1.08 electrons, and the two across it 1.32 each on average. These counts move charge from anions to cations, so they compare only between sites with like neighbours, and to about 0.03 electron. In our tests such counts followed large changes of a gradient, but not always those of about 10%.", "At Ba1, Ba2, Al1 and Al2, a coarser mesh of k-points may change the gradient by up to a quarter, or by 0.04 × 10²¹ V/m² where it is small."]}, "run_times": {"this_property": ["r²SCAN+rVV10 single point with electric field gradients, 2 runs (14 atoms, 800 eV cutoff): 79 s (225 k-points) and 2.3 min (450 k-points) on 16 vCPUs (AMD EPYC).", "r²SCAN+rVV10 single point (14 atoms, 225 k-points): 31 s on 16 vCPUs (AMD EPYC).", "Together these used 67 vCPU-minutes."]}}